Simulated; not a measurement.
{"formula": "FeRh5Zn2B2", "space_group": "P4/mbm", "property": "magnetic ground state among collinear orders", "method": {"name": "r²SCAN", "program": "dft", "known_error": "On metals of V to Ni other than oxides and halides in our tests, it told rightly whether a magnet has a net moment or is an antiferromagnet in 82 of 96, made strong magnets' net moments 14% too large on average, and gave moments to 13 of 22 that have no magnetic order. Its competing phases and elements may have used any of our builds. Put on one zero, their energies agreed within 0.13 meV per atom in nine of ten, but about one magnetic run in fifty ended in another state."}, "notes": ["The moments are spins alone, and a site's is that within a sphere whose radius is about 0.4 of its atom's shortest bond.", "A label such as Rh2 counts that element's sites, in the structure's order.", "r²SCAN puts the magnetic metals Cr, Fe and Co too low in energy beside many of their compounds, so one that has been made can seem unstable, most of all where that element is among its competing phases.", "Plain r²SCAN's moments in the antiferromagnetic metals that we tested were about right where the measured ones are large, but 1 to 2 μB too high where those are about 2 μB or less. Plain r²SCAN also gives moments, small or large, to many metals that have no magnetic order."], "caution": "Some of these results are doubtful; see the notes after them.", "values": {"magnetic_order": "antiferromagnetic", "kind_of_order_is_decided_in_this_method": true, "net_moment_μB_per_formula_unit": 0.0, "site_moments_μB": {"Fe": [3.37, -3.37], "Rh2": [0.25, -0.25, 0.22, -0.22]}, "list_of_orders": [{"order": "the ground state's order (spins opposed in none of the Fe–Fe pairs at 2.86 Å and half at 6.55 Å)", "energy_meV_per_magnetic_atom": -11.1}, {"order": "parallel spins", "energy_meV_per_magnetic_atom": 0}, {"order": "spins opposed in none of the Fe–Fe pairs at 2.86 Å and all at 6.55 Å", "energy_meV_per_magnetic_atom": 17.4}, {"order": "spins opposed in all of the Fe–Fe pairs at 2.86 Å and all at 6.55 Å", "energy_meV_per_magnetic_atom": 80}]}, "structure": {"cell": {"a": 9.264, "c": 2.864}, "sites": [["Fe", "2a", 0, 0, 0], ["Rh", "2c", 0, 0.5, 0.5], ["Rh", "8j", 0.0728, 0.2136, 0.5], ["Zn", "4g", 0.177, 0.677, 0], ["B", "4g", 0.3732, 0.8732, 0]], "relaxed_in": "r²SCAN", "starting_structure": "a calculated one from the Alexandria database"}, "ground_state": {"method": "r²SCAN", "program": "dft", "energy_above_hull_meV_per_atom": 66}, "notes_on_the_results": {"notes": ["By their coarse meshes of k-points, the list's energies can be several meV off.", "Spins are parallel out to 5.73 Å, and opposed in half of the Fe–Fe pairs at 6.55 Å and in half at 7.15 Å. The spins form alternating (110) layers, 6.6 Å apart.", "This is the lowest state found from nine collinear starts. The list's distances and energies, per Fe, are from rougher runs with fewer k-points, on the structure relaxed from parallel spins. With the two compared states relaxed and with the full k-points, this state lies 4.5 meV per Fe below parallel spins. The list leaves out further states, from +90 up."]}}